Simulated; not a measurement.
{"formula": "ScGa2Cl5", "space_group": "C2/c", "property": "effective masses", "method": {"name": "r²SCAN+rVV10 without spin–orbit coupling or phonons, as the bare bands' conductivity masses, averaged over each edge's carriers at 300 K", "program": "The DFT code and BoltzTraP2 26.3.1", "known_error": "In our tests against HSE06 with spin–orbit coupling, r²SCAN's mean masses were 8% off for the electrons of 12 semiconductors and 13% off for the holes of nine, which were mostly too light."}, "notes": ["A carrier's mass is the harmonic mean over directions.", "The distance to the next band is the least at one k-point, among the states within 0.1 eV of the edge.", "Coordinates of k are in the reciprocal axes of the conventional cell.", "The remaining notes are on the crystal's structure and ground state.", "The gap of a halide in r²SCAN+rVV10 is typically 25 to 35% too narrow, by our tests."], "caution": "The crystal's structure or ground state is in some doubt; see the notes after the results.", "structure": {"cell": {"a": 16.075, "b": 6.301, "c": 9.21, "beta": 121.83}, "sites": [["Sc", "4a", 0, 0, 0], ["Ga", "8f", 0.1863, 0.5608, 0.0308], ["Cl", "4e", 0, 0.1667, 0.25], ["Cl", "8f", 0.0785, 0.3226, 0.6629], ["Cl", "8f", 0.1663, 0.1506, 0.1094]], "relaxed_in": "r²SCAN+rVV10", "starting_structure": "a calculated one from the Alexandria database"}, "values": {"electron_mass_mₑ": 1.8, "electron_masses_by_direction_mₑ": {"along b": 1.2, "along c": 1.3, "normal to the bc plane": 18}, "electron_density_of_states_mass_mₑ": 3.0, "effective_density_of_conduction_states_at_300_K_per_cm3": 1.3e+20, "conduction_bottom_at": "zone-boundary point k = (0.5, 0.5, 0)", "distance_to_the_next_conduction_band_eV": 0.08, "hole_mass_mₑ": 2.2, "hole_masses_by_direction_mₑ": {"at 8° from [10−1]": 0.95, "at 26° from [101]": 6.2, "along b": 7.5}, "hole_density_of_states_mass_mₑ": 4.8, "effective_density_of_valence_states_at_300_K_per_cm3": 2.6e+20, "valence_top_at": "Γ", "distance_to_the_next_valence_band_eV": 0.06}, "ground_state": {"method": "r²SCAN+rVV10", "program": "dft", "energy_above_hull_meV_per_atom": 89, "magnetic_order": "none"}, "notes_on_the_results": {"notes": ["The remaining notes are on the crystal's structure and ground state.", "The crystal's relaxation moved far from the starting structure.", "The crystal's strongest bonds, judged by their lengths, formed layers before its relaxation, and now form a three-dimensional network."]}, "run_times": {"this_property": ["r²SCAN+rVV10 single point with band energies, 6 runs (16 atoms, 24 k-points): from 7 s (bands at 28 k-points) to 42 s (bands at 320 k-points) on 16 vCPUs, summing to 2.2 min.", "r²SCAN+rVV10 single point with band energies (16 atoms, 24 k-points, bands at 1 k-point): 11 s on 4 vCPUs (Intel Xeon).", "BoltzTraP2, band interpolation and Boltzmann transport (16 atoms, 6 bands, 574 irreducible k-points): 15 s on 4 vCPUs (AMD EPYC).", "Together these used 37 vCPU-minutes."]}}